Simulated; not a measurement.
{"film": "amorphous Ga–Zn oxide (Ga:Zn = 1:5)", "defect": "an oxygen vacancy", "method": "Plane-wave PAW DFT in VASP 6.6.1, with the potentials In_d, Ga_d_GW, Zn, O and H, at 450 eV, in a periodic amorphous cell of about 72 metal atoms, made self-consistent at the one k-point (¼, ¼, ¼). Each run begins with a rough one in PBEsol, which in a charged cell gives a BRMIX warning, as it starts from neutral atoms. Every run is a single point at a structure that r²SCAN relaxed in our DFT code, in a cell that a learned potential had quenched. A defect's structure is a minimum from a search about one site. It needn't be the lowest there, nor its charge the stable one. The cell has one defect for about 100 O, and a uniform background cancels any charge. Its O are matched to the perfect film's by the least movement, which also names any vacant site, and a distance from the defect is from the nearest of that site and its H. The O K edge is the absorption of X-rays by one O's 1s electron, in the dipole approximation, as the mean of three polarisations. The cell is made self-consistent, without spin, with a whole 1s electron or half of one taken from that O and from the cell, in the meta-GGA r²SCAN or LAK. With that density held, the empty levels are found at four special k-points. A line's energy is its level, plus the cost in total energy of the whole hole in the same functional, plus one constant for each method, which puts crystalline ZnO's highest peak at 537.6 eV, the median of seven published spectra, which span 1.1 eV. Lines are Gaussians, 1 eV wide at half height, and there are no vibrations or excitations of a second electron. Everything is for 528 to 548 eV. The edge is where the cross-section first reaches 0.25 Mb, the mean energy is weighted by it, and a peak is a maximum that stands out by 3% of the highest. An initial-state shift is the depth of r²SCAN's 1s level with no hole, less the mean in the perfect cell. For that, the levels of the half of the atoms that lie furthest from the defect are aligned with the perfect cell's. The O is the hydroxyl's, or at a vacancy the one within 4 Å whose level the vacancy changes most, up or down. It's compared with the O at the same site of the perfect film. A film's spectrum would be the mean over all its O. In, Ga and Zn count as bonded to O within 2.65, 2.35 and 2.5 Å, and to H within 2.45, 2.2 and 2.25, and H to O within 1.3.", "film's_making": "The film is modelled by 7 cubic, periodic and stoichiometric cells of 150 atoms, with no surface and no hydrogen of their own. A learned potential cooled each from a melt, at 30 K/ps from 1,900 to 700 K, at no pressure. Most compositions were cooled more slowly, but those like this one then tend to crystallise. 1 more of this film's cells was dropped for beginning to crystallise. r²SCAN relaxed the cells to zero pressure, though a cube keeps a shear stress of about 1 GPa, and aged them: it put a vacancy (neutral, and +2) or a proton at each O, or a hydride beside each metal atom, relaxed, undid that and relaxed again, and kept any form that was over 0.04 eV lower with no O–O or metal–metal bond. A wider search can still find lower ones. A sputtered or ALD film isn't made so, and its structure may differ.", "known_errors": "At three sites in r²SCAN with a whole hole, a 3×3×3 mesh in place of the four k-points changed the cross-section by 1% on average, and moved the edge and peaks by at most 0.1 eV, though a faint peak can come or go. No larger cell was tried, and no second code has repeated a spectrum.", "lab_check": "Six measured peaks of crystalline β-Ga₂O₃, In₂O₃ and Mg(OH)₂ were compared with our nearest ones. On the scale that we had fixed beforehand, from the highest peaks of ZnO and MgO, r²SCAN's with a whole hole were 1.0 eV off on average, or 30% of the peaks' spacing, which misses our bar of 15%. That matched different peaks of MgO, so after seeing the spectra we set the scale here on ZnO alone. On it the miss is 0.5 eV (15%) with a whole hole in either functional, which is no fresh test. Half a hole does as well on the oxides, but gives no separate first peak in the hydroxide. The heights weren't checked, and we found no measured spectrum of a film like these or of a defect.", "series": "O K edges: oxygen vacancies in amorphous Ga–Zn oxide (Ga:Zn = 1:5)", "cell": {"name": "cell 5, site 117", "atoms_with_no_defect": "Ga12 Zn60 O78", "side_Å": 12.34, "film's_density_g/cm³": 5.27}, "charge": "0", "metals_about_the_vacant_site_in_the_perfect_film": "Zn4", "atoms_within_4_Å_of_the_defect_or_described_below,_by_their_numbers_in_this_cell,_xyz_in_Å": "the vacant site: 0.00 0.00 0.00; Zn 56: -0.57 1.02 -1.11; Zn 19: -0.26 0.51 1.55; Zn 52: -0.21 -1.67 0.05; Zn 44: 1.87 0.05 -0.77; O 72: 1.36 1.44 -2.01; O 137: 2.61 0.89 0.78; O 94: -2.33 0.29 -1.65; O 82: -1.23 -2.41 -1.49; Zn 58: -3.07 0.58 0.35; O 117: -0.14 -0.69 3.10; O 134: 0.91 -2.88 1.18; O 95: -1.73 -2.41 1.33; Zn 60: 1.70 2.60 0.99; O 109: -2.25 1.29 2.05; O 79: 2.65 -1.59 -1.19; O 122: 0.39 2.25 2.41; O 140: -1.05 2.86 -1.38; Zn 53: 1.35 -1.87 2.77; Zn 39: -2.86 -2.39 -0.23; Zn 47: -2.14 -1.30 -2.84", "O": "atom 137", "is": "the most changed O within 4 Å", "neighbours_(and_how_many_O_each_metal_has)": "Ga at 1.84 Å (4 O), Zn at 1.90 Å (3 O), Zn at 1.95 Å (4 O)", "from_the_defect_Å": 2.86, "in_the_perfect_film": "Ga at 1.83 Å (4 O), Zn at 1.91 Å (4 O), Zn at 1.94 Å (4 O)", "moved_from_there_Å": 0.07, "initial-state_shift_in_r²SCAN_eV": -0.1, "of_which_the_change_from_the_perfect_film_eV": 0.15, "absorption_in_the_perfect_film": {"cross-section_in_Mb_at_every_0.5_eV_from_528_eV": {"r²SCAN, whole hole": "0.00 0.00 0.00 0.00 0.00 0.01 0.03 0.10 0.27 0.51 0.69 0.79 0.79 0.71 0.63 0.69 0.77 0.83 0.93 1.00 0.92 0.82 0.73 0.66 0.58 0.48 0.43 0.46 0.45 0.47 0.52 0.49 0.41 0.34 0.32 0.33 0.34 0.33 0.34 0.35 0.35", "r²SCAN, half a hole": "0.00 0.00 0.00 0.00 0.01 0.02 0.07 0.18 0.33 0.46 0.60 0.73 0.77 0.67 0.63 0.67 0.72 0.80 0.98 1.12 1.13 1.06 0.98 0.90 0.75 0.63 0.63 0.59 0.58 0.63 0.64 0.58 0.47 0.42 0.42 0.42 0.40 0.40 0.41 0.40 0.38", "LAK, whole hole": "0.00 0.00 0.00 0.00 0.00 0.01 0.04 0.13 0.32 0.55 0.70 0.79 0.77 0.65 0.59 0.67 0.75 0.82 0.92 0.96 0.87 0.77 0.68 0.62 0.55 0.46 0.42 0.44 0.45 0.48 0.51 0.47 0.39 0.33 0.32 0.33 0.33 0.32 0.33 0.34 0.34"}, "peaks_in_eV_(and_Mb)": {"r²SCAN, whole hole": "533.7 (0.80), 537.4 (1.00), 543.0 (0.52)", "r²SCAN, half a hole": "533.8 (0.77), 537.8 (1.14), 542.8 (0.65)", "LAK, whole hole": "533.6 (0.80), 537.3 (0.96), 543.0 (0.51)"}, "edge_eV": {"r²SCAN, whole hole": 531.96, "r²SCAN, half a hole": 531.75, "LAK, whole hole": 531.84}, "mean_energy_eV": {"r²SCAN, whole hole": 538.75, "r²SCAN, half a hole": 539.09, "LAK, whole hole": 538.69}}, "absorption_with_the_defect": {"cross-section_in_Mb_at_every_0.5_eV_from_528_eV": {"r²SCAN, whole hole": "0.00 0.00 0.00 0.00 0.00 0.01 0.06 0.18 0.31 0.46 0.65 0.74 0.73 0.72 0.75 0.83 0.96 0.97 0.83 0.74 0.72 0.69 0.69 0.66 0.59 0.50 0.45 0.46 0.46 0.47 0.51 0.49 0.41 0.35 0.33 0.34 0.34 0.35 0.36 0.37 0.35", "r²SCAN, half a hole": "0.00 0.00 0.00 0.00 0.01 0.05 0.14 0.25 0.33 0.47 0.61 0.66 0.67 0.68 0.73 0.84 0.95 1.01 0.99 0.91 0.88 0.91 0.92 0.84 0.72 0.64 0.63 0.60 0.59 0.64 0.64 0.56 0.47 0.42 0.42 0.42 0.41 0.42 0.44 0.41 0.37", "LAK, whole hole": "0.00 0.00 0.00 0.00 0.00 0.02 0.08 0.21 0.34 0.50 0.67 0.74 0.71 0.68 0.73 0.80 0.94 0.93 0.78 0.70 0.68 0.66 0.65 0.63 0.56 0.48 0.43 0.45 0.47 0.48 0.51 0.47 0.39 0.34 0.33 0.33 0.34 0.34 0.35 0.37 0.34"}, "peaks_in_eV_(and_Mb)": {"r²SCAN, whole hole": "536.2 (1.00), 543.1 (0.52)", "r²SCAN, half a hole": "536.6 (1.02), 538.8 (0.93), 542.7 (0.65)", "LAK, whole hole": "533.5 (0.74), 536.2 (0.97), 543.0 (0.51)"}, "edge_eV": {"r²SCAN, whole hole": 531.75, "r²SCAN, half a hole": 531.49, "LAK, whole hole": 531.64}, "mean_energy_eV": {"r²SCAN, whole hole": 538.73, "r²SCAN, half a hole": 539.01, "LAK, whole hole": 538.68}}, "change_from_the_perfect_film_eV": {"edge": {"r²SCAN, whole hole": -0.21, "r²SCAN, half a hole": -0.26, "LAK, whole hole": -0.2}, "mean energy": {"r²SCAN, whole hole": -0.02, "r²SCAN, half a hole": -0.08, "LAK, whole hole": -0.01}}, "run_times": ["r²SCAN ground state, with core levels and field gradients, in VASP, 2 runs (149 to 150 atoms): 395 to 434 s each on 16 vCPUs (AMD EPYC, Intel Xeon).", "r²SCAN single point with a core hole, and its absorption at that density, in VASP, 2 runs (149 to 150 atoms): 854 to 1,194 s each on 16 vCPUs (AMD EPYC).", "r²SCAN single point with half a core hole, and its absorption at that density, in VASP, 2 runs (149 to 150 atoms): 894 to 1,151 s each on 16 vCPUs (AMD EPYC, Intel Xeon).", "LAK single point with a core hole, and its absorption at that density, in VASP, 2 runs (149 to 150 atoms): 1,029 to 1,315 s each on 16 vCPUs (AMD EPYC, Intel Xeon).", "LAK ground state, with core levels and field gradients, in VASP, 2 runs (149 to 150 atoms): 382 to 449 s each on 16 vCPUs (Intel Xeon)."]}